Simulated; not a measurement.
{"formula": "YbZn2As2", "space_group": "P-3m1", "property": "plasma frequency and Fermi velocity", "method": {"name": "r²SCAN", "program": "The DFT code and BoltzTraP2 26.3.1", "known_error": "In our tests on 28 metals, its plasma frequencies missed the measured ones by 13% in the median and were mostly too high, most of all in the magnets Fe and FeSn, at 1.7 and 2.6 times the measured."}, "notes": ["BoltzTraP2 interpolated the bands from 1680 irreducible k-points. The sums over the Fermi surface are at 300 K, without spin–orbit coupling. The plasma frequency is Drude's, unscreened. All electrons are taken to have one mean free path λ, which isn't calculated. Correlations that make electrons heavier are left out.", "The remaining notes are on the crystal's structure and ground state.", "r²SCAN binds trivalent Yb too weakly, by about 0.6 eV for each Yb atom beyond its usual error, and divalent YbCl₂ by 0.4, in our tests against measurement."], "caution": "Some of these results are doubtful; see the notes after them.", "structure": {"cell": {"a": 4.155, "c": 6.818}, "sites": [["Yb", "1a", 0, 0, 0], ["Zn", "2d", "1/3", "2/3", 0.365], ["As", "2d", "1/3", "2/3", 0.7444]], "relaxed_in": "r²SCAN", "starting_structure": "a calculated one from the Materials Project"}, "values": {"plasma_frequency_eV": 1.06, "rms_fermi_velocity_1e5_m_per_s": 2.67, "resistivity_times_mean_free_path_1e-16_ohm_m2": 146, "lowest_plasma_frequency_eV": 0.61, "highest_plasma_frequency_eV": 1.22, "resistivity_times_mean_free_path_along_best_axis_1e-16_ohm_m2": 117, "resistivity_times_mean_free_path_along_worst_axis_1e-16_ohm_m2": 284}, "ground_state": {"method": "r²SCAN", "program": "dft", "energy_above_hull_meV_per_atom": 0, "magnetic_order": "none"}, "notes_on_the_results": {"notes": ["The plasma frequency is 1.22 eV in the ab plane and 0.61 along c, with a root mean square of 1.06. On their own k-mesh, these sums have 0.12 states per eV and atom at the Fermi level.", "The resistivity times λ is 117 × 10⁻¹⁶ Ω m² in the ab plane and 284 along c, with a harmonic mean of 146.", "r²SCAN puts ytterbium's filled 4f states too high, so the real crystal may be a semiconductor, with no Fermi surface.", "In this method it has few carriers, whose number rests on a slight overlap of the bands, so these figures are only rough.", "The remaining notes are on the crystal's structure and ground state.", "r²SCAN puts ytterbium's filled 4f states too high, which often closes a gap. In that functional the crystal's electrons nearly fill whole bands, so the real one may well be a semiconductor.", "Spin–orbit coupling takes the ground state's density of states at the Fermi level from 0.14 to 1.52 per eV per atom. So large a change may come from a sharp peak, and is then unreliable."]}, "run_times": {"this_property": ["r²SCAN single point with band energies, 5 runs (5 atoms, 450 k-points): from 17 s (bands at 94 k-points) to 25 s (bands at 320 k-points) on 4 vCPUs (AMD EPYC), summing to 1.9 min.", "r²SCAN single point with band energies, 2 runs (5 atoms, 450 k-points): 12 s (bands at 656 k-points) and 24 s (bands at 1,680 k-points) on 16 vCPUs (AMD EPYC).", "BoltzTraP2, band interpolation and Boltzmann transport, 4 runs (5 atoms, 8 bands): from 9 s (94 irreducible k-points) to 31 s (1,680 irreducible k-points) on 4 vCPUs (AMD EPYC), summing to 63 s.", "Together these used 21 vCPU-minutes."]}}